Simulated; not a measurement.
{"formula": "Tl3PmBi2S6", "space_group": "C2/m", "property": "band gap", "method": {"name": "HSE06, without phonons or spin–orbit coupling, but for the values that name the coupling", "program": "Our DFT code (and our DFT code for the ground state's spin–orbit coupling)", "known_error": "In our tests on 56 compounds of Tl, Pb or Bi, HSE06 without spin–orbit coupling missed the measured gap by 0.5 eV on average, and was usually too wide."}, "notes": ["Real 4f levels can lie within the gap, and absorb light below it.", "In our tests on 16 gaps under 4 eV, HSE06 with the coupling was 0.2 eV narrower than measured on average, and it can be 1 eV narrower in an ionic crystal.", "Coordinates of k are in the reciprocal axes of the conventional cell.", "The remaining notes are on the crystal's structure and ground state.", "Pm is calculated as trivalent, with its 4f electrons held in the core, so their moment and levels are left out. Its PAW file is pslibrary's, regenerated with an added f projector that was set by agreement with VASP."], "structure": {"cell": {"a": 7.108, "b": 12.315, "c": 7.753, "beta": 107.81}, "sites": [["Tl", "2a", 0, 0, 0], ["Tl", "4g", 0, 0.3339, 0], ["Pm", "2d", 0, 0.5, 0.5], ["Bi", "4h", 0, 0.1666, 0.5], ["S", "4i", 0.2364, 0, 0.7086], ["S", "8j", 0.2366, 0.3336, 0.7103]], "relaxed_in": "r²SCAN+rVV10", "starting_structure": "a calculated one from the Alexandria database"}, "values": {"band_gap_eV": 1.55, "gap_type": "indirect", "valence_top_at": "zone-boundary point k = (0, 0, 0.5)", "conduction_bottom_at": "zone-boundary point k = (0, 1, 0)", "least_direct_gap_eV": 1.96, "least_direct_gap_at": "zone-boundary point k = (0, 1, 0)", "band_gap_with_spin_orbit_eV": 1.21, "least_direct_gap_with_spin_orbit_eV": 1.59}, "ground_state": {"method": "r²SCAN+rVV10", "program": "Our DFT code, and our DFT code for spin–orbit coupling", "energy_above_hull_meV_per_atom": 0, "band_gap_eV": 1.22, "band_gap_with_spin_orbit_eV": 0.88, "magnetic_order_without_4f_moments": "none"}, "notes_on_the_results": {"notes": ["The gap with spin–orbit coupling is HSE06's, less the 0.34 eV that the coupling takes from the gap in r²SCAN+rVV10 on this structure. That is only an estimate. The least direct gap with it is estimated in the same way. HSE06 itself wasn't run with the coupling, which the build that ran it can't add with 4f electrons in the core.", "The remaining notes are on the crystal's structure and ground state.", "The earlier builds can't add it with PAW files that hold 4f electrons in the core. The two runs' gaps are 0.88 eV with the coupling and 1.23 eV without it, and the gap that is given adds that change to the ground state's own."]}, "run_times": {"this_property": ["Our DFT code, HSE06 single point with band energies (12 atoms, 48 k-points, bands at 3 k-points): 3.5 min on 16 vCPUs (Intel Xeon)."]}}